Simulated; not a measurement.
{"formula": "Ba2Pd4GaAs3", "space_group": "P-4m2", "property": "Bader charges", "method": {"name": "r²SCAN, with Bader's analysis of the density", "program": "our DFT code", "known_error": "In our tests on over 100 crystals, our DFT code's and VASP's mean charges of an element differed by 0.01 e in the median, and by about 0.3 e at most, in perchlorates, where our DFT code's match a calculation with all the electrons."}, "notes": ["Sites are numbered by element in the order of the structure's list, and are given only where an element's atoms differ by 0.05 e or more.", "A Bader charge is not an oxidation state: in a salt it's usually smaller, and in an alloy it also counts how the atoms share the space.", "Our own script averages the atoms' charges, and gives any maximum of the density on a bond between two like atoms of a non-metal or metalloid to those atoms.", "Electrons between the atoms, as in an electride, count as an atom's unless the density has a maximum there."], "values": {"mean_charges_e": {"Ba": 1.28, "Pd": -0.42, "Ga": 0.32, "As": -0.4}, "charges_of_unlike_sites_e": {"Pd1": -0.27, "Pd2": -0.27, "Pd3": -0.57}, "mean_basin_volumes_Å3": {"Ba": 24.4, "Pd": 20.3, "Ga": 16.8, "As": 21.3}}, "structure": {"cell": {"a": 4.517, "c": 10.326}, "sites": [["Ba", "2g", 0, 0.5, 0.2489], ["Pd", "1a", 0, 0, 0], ["Pd", "1b", 0.5, 0.5, 0], ["Pd", "2g", 0, 0.5, 0.621], ["Ga", "1c", 0.5, 0.5, 0.5], ["As", "1d", 0, 0, 0.5], ["As", "2g", 0, 0.5, 0.8768]], "relaxed_in": "r²SCAN", "starting_structure": "a calculated one from the Alexandria database"}, "ground_state": {"method": "r²SCAN", "program": "our DFT code", "energy_above_hull_meV_per_atom": 74, "magnetic_order": "none"}, "run_times": {"this_property": ["Our DFT code, r²SCAN single point with Bader charges (10 atoms, 432 k-points): 51 s on 4 vCPUs (AMD EPYC)."]}}